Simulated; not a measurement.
{"step": "SiHBr3* → SiBr3* + H*", "face": "C49-TiSi₂(021)", "about": "Part of a network of reactions for the thermal atomic layer deposition of TiSi2 on itself. The slab was cut from the crystal at rev-vdW-DF2's lattice (a = 3.537, b = 13.585, c = 3.572 Å), and is 8.6 Å thick, with its lowest 56% of atoms held and Si outermost. In rev-vdW-DF2 it had the lowest surface energy, by only 0.1%, of 34 endings of 9 low-index faces that aren't polar, each in its smallest cell, at chemical potentials midway between those of the film's equilibria with its two neighbouring solids. In rev-vdW-DF2's tests of this slab with Cl, CO and an adatom, a finer k-mesh than the energies' moved an energy of adsorption by up to 0.010 eV (0.7%), a wider cell (where the site was the same) by 0.01 eV (0.8%), and more held layers by 0.04 eV (3.3%), where the percentages are of those energies' mean size. By rev-vdW-DF2's static energies this ending would take up more Si even at the film's Si-poor limit, so a lone fragment here binds to a face that would probably be partly covered. The solid TiSi2 of a cycle's reactions is the usual form, against which this one's static energy is -0.015 eV an atom in rev-vdW-DF2. The film is taken to be this form of the crystal, though it may grow in another, or be amorphous.", "method": "Plane-wave PAW DFT in our DFT code. rev-vdW-DF2 made the structures and vibrations, from starts that learned potentials proposed, and r²SCAN+rVV10, optB88-vdW and RPBE are single points on those structures. optB88-vdW is close kin to rev-vdW-DF2, so their agreement shows little, and RPBE has no dispersion, so it binds large fragments too weakly. A star marks what is adsorbed. Each fragment is alone in its cell on a clean face, where a film that grows is crowded and rough. Energies are electronic, with no zero-point energy unless they say so. The slab is Ti30Si60, with its lowest 50 atoms held, in a cell of 1.36 nm² by 25 Å, with a dipole correction. Its k-mesh is 2×2 shifted for structures and 3×3 for energies, which are extrapolated from a Gaussian smearing of 0.2 eV. Each energy had a search for lower electronic states. rev-vdW-DF2's also tested for a magnet, and the other methods have spin only where it found one. Wavenumbers are with the slab held still, so by the reduced mass the stretch of a bond to one of its atoms is too low, by up to about half where that atom is much the lighter. Reactants and products are each at their lowest found, and apart, from runs that aren't among those timed here. For a metal complex that any cycle doses, a whole silane, H2, O2, O3 and N2O, that is only among the forms in which it lands from the gas. Free molecules and solids were relaxed in rev-vdW-DF2 too, in cells and meshes of their own, and each method has one cutoff for them and the slab. Atoms count as bonded within 1.22 times the sum of their covalent radii plus 0.1 Å, and hollows of different stacking aren't told apart.", "search": "The learned potential PET-MAD began 18 scans and 40 guesses with the bonds half made, and refined the lowest, which it also tried at 24 other places. Another learned potential climbed from 32 copies of the lowest tops. DFT tried 3 of the lowest paths, and a lower one may exist. Moves between sites and conformers are taken to be faster than the step. One calculator jumped between all these structures, which is the likely cause of any warning on its trajectory's energy.", "known_errors": ["Against 15 barriers of small molecules on Ru, Rh, Ir and NiAl, derived from measurements (three are those of functionals that match molecular beams, one of them RPBE), the mean absolute error was 0.41 eV (46% of the mean size) in rev-vdW-DF2, 0.50 (55%) in r²SCAN+rVV10, 0.35 (39%) in optB88-vdW and 0.16 (18%) in RPBE. On average rev-vdW-DF2 put the 7 from the gas 0.56 eV (77%) too low, the 5 splittings on the surface 0.29 eV (31%) too low and the 3 recombinations 0.28 eV (22%) too high. In rev-vdW-DF2, 29 differences between them of over 0.2 eV (0.87 on average) were 58% off, and 86% had the right sign. So rev-vdW-DF2 missed our pass mark (0.2 eV and 25%, with differences under 50% off and 85% right in sign). RPBE met it. Trends between faces are barely tested. No measured case had a halogen, a precursor or a large ligand, or was on Mo or a silicide.", "A random 162 steps were searched again on PET-MAD alone, about three times as hard and from another seed. In rev-vdW-DF2 its top was over 0.1 eV lower (about 14% of a typical barrier) in 24, and that much higher in 11. Only 10 of the lower ones were converged saddles that lead to the products, and those were at most 0.5 eV lower.", "As a test of the program alone, VASP made r²SCAN+rVV10 single points on the same structures for 1099 steps of smaller fragments without spin. Its barriers differed from our DFT code's by a mean 0.004 eV (0.6% of their mean size), and by at most 0.03."], "outcome": "The top is a saddle that was converged on DFT's forces, with a negative curvature along its mode. DFT relaxations from its two sides gave the structures before and after it. Those could stop at 0.05 eV/Å, so either may be a shelf and no true minimum.", "top_above_the_reactants_eV": {"rev-vdW-DF2": 0.11, "r²SCAN+rVV10": 0.17, "optB88-vdW": 0.18, "RPBE": 0.42, "range": "0.31 eV, 141% of their mean size (0.07 eV without RPBE)"}, "top_above_the_free_molecule_eV": {"rev-vdW-DF2": -0.31, "r²SCAN+rVV10": -0.26, "optB88-vdW": -0.36, "RPBE": 0.65, "range": "1.01 eV, 256% of their mean size (0.10 eV without RPBE)", "signs": "differ, but only by RPBE's"}, "reaction_energy_eV": {"rev-vdW-DF2": -0.93, "r²SCAN+rVV10": -1.07, "optB88-vdW": -0.86, "RPBE": -0.52, "range": "0.55 eV, 65% of their mean size (0.21 eV without RPBE)", "signs": "agree"}, "rates": {"about": "By transition-state theory, at kT/h over the highest in free energy of the top and the two sides, with no tunnelling, diffusion or count of equivalent paths. Where two fragments meet, a constant is per site, and is to be multiplied by both coverages. The adsorbate's atoms vibrate harmonically on a rigid slab, with imaginary modes and those under 50 cm⁻¹ raised to that, which understates the entropy of what is loosely bound.", "°C": [200, 300, 400], "forward": {"rev-vdW-DF2_zero_point_change_to_the_top_eV": -0.05, "rev-vdW-DF2_prefactor_over_the_top_at_300_°C_per_s": "2.2e+12", "log10_rate_constant_per_s": {"rev-vdW-DF2": [11.6, 11.8, 11.9], "r²SCAN+rVV10": [11.1, 11.3, 11.5], "optB88-vdW": [10.9, 11.2, 11.4], "RPBE": [8.4, 9.1, 9.6], "range": [3.2, 2.7, 2.3], "range_without_RPBE": [0.7, 0.6, 0.5]}}, "backward": {"rev-vdW-DF2_zero_point_change_to_the_top_eV": 0.0, "rev-vdW-DF2_prefactor_over_the_top_at_300_°C_per_s": "3.4e+12", "log10_rate_constant_per_s": {"rev-vdW-DF2": [1.4, 3.3, 4.7], "r²SCAN+rVV10": [-0.6, 1.7, 3.3], "optB88-vdW": [1.5, 3.4, 4.8], "RPBE": [2.5, 4.3, 5.5], "range": [3.1, 2.6, 2.2], "range_without_RPBE": [2.1, 1.7, 1.5]}}, "from_the_gas": {"about": "Of an ideal gas that is trapped at every collision, and then either leaves or takes this step, on 15 sites a nm².", "collisions_per_site_and_s_at_10_Pa": [4900.0, 4500.0, 4100.0], "log10_chance_per_collision": {"rev-vdW-DF2": [-1.3, -1.7, -2.0], "r²SCAN+rVV10": [-1.8, -2.2, -2.4], "optB88-vdW": [-0.9, -1.3, -1.7], "RPBE": [-11.5, -10.1, -9.2], "range": [10.6, 8.8, 7.5], "range_without_RPBE": [0.9, 0.9, 0.7]}}}, "in_rev-vdW-DF2": {"apart": {"SiHBr3*": "no bond to the slab", "SiBr3*": "Si to 1 Si", "H*": "H to 1 Si"}, "along_the_path": {"before": {"eV_against_the_top_on_the_structures_mesh": -0.09, "parting_Si2–H3_Å": 1.49, "bonded": "no bond to the slab"}, "top": {"eV_against_the_top_on_the_structures_mesh": 0.0, "parting_Si2–H3_Å": 1.56, "bonded": "H to 1 Ti"}, "after": {"eV_against_the_top_on_the_structures_mesh": -0.44, "parting_Si2–H3_Å": 2.11, "bonded": "Si to 2 Si and 1 Ti; H to 1 Si and 1 Ti"}}, "at_the_top": {"bonds_to_the_slab_Å": {"H3–Ti(s)": [1.97]}, "own_bonds_Å": {"Br1–Si2": 2.24, "Si2–H3": 1.56, "Si2–Br4": 2.23, "Si2–Br5": 2.23}, "bader_charge_e": -0.19, "bader_charges_e": {"Br1": -0.62, "Si2": 2.33, "H3": -0.64, "Br4": -0.64, "Br5": -0.64}, "work_function_eV": {"clean": 4.95, "with_it": 4.95}, "d_band_centre_of_the_bonded_atoms_when_clean_eV": 1.01, "largest_move_of_a_slab_atom_Å": 0.15, "wavenumbers_cm-1": "125i 12 18 23 50 68 91 105 113 220 428 441 616 706 1746", "structure_Å": "Br1 0.00 0.00 3.02; Si2 -1.40 -1.60 2.31; H3 -1.79 -2.05 0.86; Br4 -3.42 -1.16 3.12; Br5 -0.67 -3.54 3.12; Ti(s) -1.30 -1.49 -0.96"}}, "notes": ["SiHBr3* is taken as it lands from the gas, with no full bond from its Si to the slab. A form with one may be much lower, and may be the one in which it lands on another face.", "In RPBE the reactant lies above the free molecule at this structure, so that method's rates here mean little."], "run_times": ["a search for a fragment's poses with the learned potential PET-MAD (95 atoms): 551 s on 16 vCPUs (AMD EPYC).", "a search for a step's saddles with the learned potential PET-MAD (95 atoms): 1,702 s on 16 vCPUs (Intel Xeon).", "rev-vdW-DF2 search for a saddle and its ends in our DFT code, with the learned potential PET-MAD choosing the steps, 2 runs (95 atoms): 362 to 420 s each on 16 vCPUs (AMD EPYC).", "rev-vdW-DF2 relaxation of a slab in our DFT code (90 atoms): 52 s on 16 vCPUs (Intel Xeon).", "rev-vdW-DF2 single point on a slab in our DFT code, with a search for lower electronic states, 3 runs (90 to 95 atoms): 31 to 397 s each on 16 vCPUs (AMD EPYC, Intel Xeon).", "r²SCAN+rVV10 single point on a slab in our DFT code, with a search for lower electronic states, 2 runs (90 to 95 atoms): 119 to 133 s each on 16 vCPUs (AMD EPYC).", "optB88-vdW single point on a slab in our DFT code, with a search for lower electronic states, 2 runs (90 to 95 atoms): 33 to 37 s each on 16 vCPUs (AMD EPYC).", "RPBE single point on a slab in our DFT code, with a search for lower electronic states, 2 runs (90 to 95 atoms): 35 to 44 s each on 16 vCPUs (AMD EPYC).", "searches for saddles and their ends with a learned potential, and not DFT (95 atoms): 16 s on one shared H100.", "rev-vdW-DF2 force constants of an adsorbate by finite differences in our DFT code (95 atoms): 1,226 s on 16 vCPUs (Intel Xeon)."]}